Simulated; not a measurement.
{"formula": "HgIn2SnI4", "space_group": "C2/m", "property": "effective masses", "method": {"name": "r²SCAN+rVV10 without spin–orbit coupling or phonons, as the bare bands' conductivity masses, averaged over each edge's carriers at 300 K", "program": "The DFT code and BoltzTraP2 26.3.1", "known_error": "In our tests against HSE06 with spin–orbit coupling, r²SCAN's mean masses were 8% off for the electrons of 12 semiconductors and 13% off for the holes of nine, which were mostly too light."}, "notes": ["A carrier's mass is the harmonic mean over directions.", "The distance to the next band is the least at one k-point, among the states within 0.1 eV of the edge.", "Spin–orbit coupling on its heavy atoms can change the masses markedly.", "Coordinates of k are in the reciprocal axes of the conventional cell.", "The remaining notes are on the crystal's structure and ground state.", "With spin–orbit coupling a gap in r²SCAN+rVV10 is usually too narrow, so it needn't be nearer the real one than the gap without."], "caution": "The crystal's structure or ground state is in some doubt; see the notes after the results.", "values": {"electron_mass_mₑ": 0.31, "electron_masses_by_direction_mₑ": {"along b": 0.28, "at 5° from the normal to the ab plane": 0.31, "at 5° from a": 0.33}, "electron_density_of_states_mass_mₑ": 0.5, "effective_density_of_conduction_states_at_300_K_per_cm3": 9e+18, "conduction_bottom_at": "zone-boundary point k = (0.5, 0.5, −0.5)", "distance_to_the_next_conduction_band_eV": 0.94, "hole_mass_mₑ": 0.4, "hole_masses_by_direction_mₑ": {"along b": 0.25, "along c": 0.37, "normal to the bc plane": 1.4}, "hole_density_of_states_mass_mₑ": 0.46, "effective_density_of_valence_states_at_300_K_per_cm3": 7.8e+18, "valence_top_at": "zone-boundary point k = (1, 0, 0)", "distance_to_the_next_valence_band_eV": 0.79}, "structure": {"cell": {"a": 13.576, "b": 4.653, "c": 9.989, "beta": 112.21}, "sites": [["Hg", "2a", 0, 0, 0], ["In", "4i", 0.336, 0, 0.8246], ["Sn", "2d", 0, 0.5, 0.5], ["I", "4i", 0.1238, 0, 0.4183], ["I", "4i", 0.3376, 0, 0.1763]], "relaxed_in": "r²SCAN+rVV10", "starting_structure": "a calculated one from the Alexandria database"}, "ground_state": {"method": "r²SCAN+rVV10", "program": "dft", "energy_above_hull_meV_per_atom": 22, "magnetic_order": "none"}, "notes_on_the_results": {"notes": ["The remaining notes are on the crystal's structure and ground state.", "At its size, the gap in r²SCAN+rVV10 is typically 20 to 40% too narrow, by our tests, and can be under half the real one."]}, "run_times": {"this_property": ["r²SCAN+rVV10 single point with band energies, 5 runs (8 atoms, 36 k-points): from 4 s (bands at 64 k-points) to 19 s (bands at 320 k-points) on 16 vCPUs, summing to 44 s.", "BoltzTraP2, band interpolation and Boltzmann transport (8 atoms, 3 bands, 554 irreducible k-points): 6 s on 4 vCPUs (Intel Xeon).", "Together these used 12 vCPU-minutes."]}}